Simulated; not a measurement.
{"formula": "MnReF6", "space_group": "R-3", "property": "relaxed structure and formation energy", "method": {"name": "r²SCAN+U (U = 1.7 eV on Mn)", "program": "dft", "known_error": "On oxides and halides with a U in our tests, it missed measured formation enthalpies by 0.03 eV per atom and volumes by 1% on average. Its competing phases and elements may have used any of our builds. Put on one zero, their energies agreed within 0.13 meV per atom in nine of ten, but about one magnetic run in fifty ended in another state."}, "notes": ["A learned potential took the relaxation's first steps, and DFT finished it. No distortion of lower symmetry was looked for, except any that an order of spins or orbitals brings, so the crystal may be unstable against one.", "The values with spin–orbit coupling rest on a further run, with no atom moved and the spins started along c. All the others leave it out.", "The hull is built from a list of measured and predicted phases of these elements, in the same method. Most of those were relaxed by a learned potential and then loosely by DFT, which in a few left the potential's cell as it was.", "The energies of the metals with a U, and of O₂, F₂ and Cl₂, each have a shift that is fitted to measured formation enthalpies.", "In our tests on fluorides of Cr and Co, the method favoured the metal's higher valence by about 0.2 eV per metal atom, which bears on the energy above the hull.", "The formation energy is relative to Mn's fitted energy, hcp Re and F₂'s fitted energy.", "Our list of phases has no other structure of this formula, so none was compared.", "With spin–orbit coupling a gap in r²SCAN+U is usually too narrow, so it needn't be nearer the real one than the gap without.", "The magnetic orders were compared without spin–orbit coupling, which is strong on Re, and can change which is lowest.", "r²SCAN+U can choose the wrong magnetic order, or give one to a crystal that really has none."], "caution": "Some of these results are doubtful; see the notes after them.", "values": {"formation_energy_eV_per_atom": -2.593, "energy_above_hull_meV_per_atom": 0, "band_gap_eV": 2.61, "gap_is_direct": false, "least_direct_gap_eV": 3.61, "density_g_per_cm3": 5.2, "volume_Å3_per_atom": 14.17, "magnetic_order": "ferrimagnetic", "kind_of_order_is_decided_in_this_method": true, "net_moment_μB_per_formula_unit": 2.0, "formation_energy_with_spin_orbit_eV_per_atom": -2.584, "band_gap_with_spin_orbit_eV": 2.24, "dimensions_of_bonding": 3, "is_polar": false, "nearest_neighbours_Å": {"Re–F": 1.96, "Mn–F": 2.11}, "neighbours": {"Mn": "6 F at 2.11 Å [MnF₆ octahedron]", "Re": "6 F at 1.96 Å [ReF₆ octahedron]", "F": "1 Re at 1.96 Å and 1 Mn at 2.11 Å (Re–F–Mn 142°)"}, "shortest_distances_of_other_pairs_Å": {"Mn–Re": 3.85}, "lowest_mixture_of_other_formulas": [{"formula": "ReF4", "space_group": "P-1", "share_of_atoms": 0.625, "formation_energy_eV_per_atom": -2.295, "structure_is_from": "our own calculations"}, {"formula": "MnF2", "space_group": "P4_2/mnm", "share_of_atoms": 0.375, "formation_energy_eV_per_atom": -2.953, "structure_is_from": "the Materials Project"}], "energy_above_that_mixture_meV_per_atom": -51}, "structure": {"cell": {"a": 5.232, "c": 14.343}, "sites": [["Mn", "3a", 0, 0, 0], ["Re", "3b", 0, 0, 0.5], ["F", "18f", 0.0142, 0.3799, 0.2466]], "relaxed_in": "r²SCAN+U (U = 1.7 eV on Mn)", "before_relaxation": {"source": "a calculated one, made by putting other elements into a structure from the Materials Project or the Crystallography Open Database and relaxing it with the learned potential PET-OMat", "space_group": "R-3", "cell": {"a": 5.526, "c": 14.289}, "sites": [["Mn", "3a", 0, 0, 0], ["Re", "3b", 0, 0, 0.5], ["F", "18f", 0.0138, 0.4105, 0.2469]]}}, "notes_on_the_results": {"notes": ["Through its 6 F, Mn shares corners with 6 Re. Through its 6 F, Re shares corners with 6 Mn.", "The relaxed crystal is itself among the listed phases, one from our own calculations.", "Occupations of the d shells' natural orbitals, out of 1 for each spin, with U = 1.7 eV on Mn: Mn, majority 1.00 × 3, 0.99 × 2 and minority 0.07 × 2, 0.03, 0.02 × 2.", "The band gap runs from the top of the valence bands at the zone-boundary point k = (0, 0.5, 1) in the minority spin to the bottom of the conduction bands at the zone-boundary point k = (0, 0.5, 1) in the other. The least direct gap within one spin lies at the zone-boundary point k = (0.5, 0, 0.5). Here k is in the reciprocal axes of the conventional cell.", "The crystal has moments on Re, which has no U, and in our tests on such compounds the gap in r²SCAN+U was typically a third of HSE06's."]}, "run_times": {"relaxation_and_ground_state": ["r²SCAN+U single point, 3 runs (8 atoms, spin-polarised): from 7 s (98 k-points) to 14 s (432 k-points) on 4 vCPUs (Intel Xeon), summing to 34 s.", "r²SCAN+U relaxation (8 atoms, 98 k-points, spin-polarised, 8 steps): 9 s on 16 vCPUs (Intel Xeon).", "r²SCAN+U single point, 5 runs (spin-polarised, light settings): from 7 s (8 atoms, 128 k-points) to 12 s (16 atoms, 49 k-points) on 4 vCPUs (Intel Xeon), summing to 46 s.", "r²SCAN+U single point, 6 runs (spin-polarised): from 6 s (16 atoms, 54 k-points, light settings) to 15 s (16 atoms, 216 k-points) on 16 vCPUs, summing to 62 s.", "r²SCAN+U relaxation (16 atoms, 48 k-points, spin-polarised, 7 steps): 12 s on 16 vCPUs (AMD EPYC).", "r²SCAN+U single point with band energies, 2 runs (8 atoms, 432 k-points, spin-polarised): 6 s (bands at 29 k-points) and 8 s (bands at 91 k-points) on 16 vCPUs (Intel Xeon).", "r²SCAN+U single point with band energies (8 atoms, 4×4×4 k-mesh, bands at 15 k-points, spin-polarised): 8 s on 4 vCPUs (Intel Xeon Platinum 8488C).", "r²SCAN+U+SOC single point with band energies (8 atoms, 4×4×4 k-mesh, bands at 15 k-points): 44 s on 4 vCPUs (Intel Xeon).", "r²SCAN+U+SOC single point with band energies (8 atoms, 4×4×4 k-mesh, with a search for the band edges over many further k-points): 49 s on 16 vCPUs (Intel Xeon).", "Together these used 48 vCPU-minutes."]}}